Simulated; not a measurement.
{"conductor": "CoSi2 (fluorite)", "space_group": "Fm-3m (225)", "shape": "a free-standing (111) film with both faces ending in Si that, as cut, lies 0.77 Å above the next layer, of Co", "atoms_in_the_bare_cut's_repeat": "Co10Si20", "cover_on_the_upper_face": "O", "nominal_thickness_nm_at_r²SCAN's_lattice": 3.07, "series": ["The (111) films of CoSi2 (fluorite) with both faces ending in Si that, as cut, lies 0.77 Å above the next layer, of Co, with O on the upper face", "Covers on the 3.07 nm (111) film of CoSi2 (fluorite) with both faces ending in Si that, as cut, lies 0.77 Å above the next layer, of Co"], "about": "The ballistic conductance counts the channels that are open along the current, with the atoms at rest. It's the most that this perfect periodic structure could pass, with ideal contacts, and isn't a resistivity: a real line conducts far less once it's longer than a mean free path, and roughness can scatter its surface's states most.", "method": "Plane-wave PAW DFT in VASP, in r²SCAN, PBEsol and RPBE, at 450 eV, with the datasets O, Si and Co, about 13 Å of vacuum and no dipole correction. The structure is r²SCAN's, and in PBEsol and RPBE it's scaled evenly to that method's own bulk volume, without being relaxed again. The self-consistent run, which gives the work function, has a Gaussian smearing of 0.06 eV, and k-points that span 60 Å or more. In its fixed potential we took the bands and their slopes at 157 k-points in r²SCAN. Our own script then continued each level linearly across its cell of that mesh, found the chemical potential at 300 K, and averaged the number of open channels over the electrons' energies. The bulk's values are calculated likewise, along the same direction. The nominal thickness is that of a layer that holds the conductor's atoms at the bulk's mean volume for an atom. The adsorption energy is over the bare film and half of a molecule of O2, at 0 K and with no zero-point energy, so a negative one binds. 1 fΩ m² is 10⁻¹⁵ Ω m², and one quantum is 77.5 µS.", "structure_found_by": "It's a flat cut through the crystal. It keeps r²SCAN's bulk lattice along its plane, in the shortest repeat. PBEsol relaxed all its atoms, both as cut and from a shaken start with no symmetry. The shaken one ended no lower, to within 9 meV, so r²SCAN then relaxed the other. Longer repeats and other packings weren't searched, so it needn't be the lowest form, and a real film might reconstruct or break up. One O atom in each repeat was then set on the upper face at 6 places in turn, and the whole film was shaken and relaxed in PBEsol. Those ended up to 0.00 eV apart, and r²SCAN relaxed the lowest, in any symmetry that it nearly had and that cost it no energy. Other coverages, other orders and starts beneath the face weren't tried. The cover has one atom in each repeat of the bare film, or 8.2 per nm². It's perfectly ordered, so it changes the bands but scatters nothing. Its atoms lie 3.8 Å apart, in rows that are 3.3 Å apart and run at 60° to [10-1] and 30° to [1-21]. r²SCAN's relaxation has 0.1 eV of smearing, and k-points that span 40 Å or more. With those it also tried a start with parallel moments and one with mixed signs. No moment of 0.1 μB stayed that lowers the cell by 3 meV, so the final runs start with no spin.", "tests": "Our sums gave free electrons' exact conductance within 1% in one, two and three dimensions, but they can miscount at a node or a small gap, usually upwards, unless the mesh there is very fine. Several metals' bulk conductances are within about 1% of those that a second code, our DFT code, gave by another method, and CoSi's and CuAl2's within 3%. A finer mesh moved most tested bulks' by at most about 1%. In seven films, of Cu, Ru, Mo, NiAl, MoP, CoSi and NbAs, a cutoff of 600 eV, 5 Å more vacuum, denser k-points or a finer mesh for the bands moved r²SCAN's conductance by at most 1.1%, its excess energy by 0.4% and its work function by 0.03 eV (0.7%). ", "lab_check": "The conductance hasn't been checked against measurements. The work functions missed our check, on 24 clean faces of ten elements, in films of 1.5 nm or more, against Derry, Kern and Worth's recommended values (as arXiv:1902.07811 quotes them). On average r²SCAN's were 0.28 eV (5.9%) off, PBEsol's 0.20 eV (4.2%) and RPBE's 0.41 eV (8.7%), mostly too low, where our mark was 5%. Their changes between faces were 38 to 43% off, against a mark of 35%, though about 89% had the right sign.", "results": {"r²SCAN": {"ballistic_conductance_along": {"[10-1]": {"in_quanta_of_2e2_over_h_per_nm_of_width": 29.6, "per_area_of_the_cross_section_per_fOhm_m2": 0.747, "the_bulk's_per_fOhm_m2": 0.799, "over_the_bulk's": 0.936, "over_the_bare_film's": 0.987, "quanta_with_the_chemical_potential_shifted_by_eV": {"-0.2": 32.8, "-0.1": 31.1, "+0.1": 28.2, "+0.2": 26.6}, "conductivity_over_the_bulk's_if_all_states_had_one_lifetime": 0.744}, "[1-21]": {"in_quanta_of_2e2_over_h_per_nm_of_width": 28.1, "per_area_of_the_cross_section_per_fOhm_m2": 0.709, "the_bulk's_per_fOhm_m2": 0.812, "over_the_bulk's": 0.873, "over_the_bare_film's": 0.931, "quanta_with_the_chemical_potential_shifted_by_eV": {"-0.2": 30.7, "-0.1": 29.2, "+0.1": 26.5, "+0.2": 24.8}, "conductivity_over_the_bulk's_if_all_states_had_one_lifetime": 0.689}}, "density_of_states_at_the_chemical_potential_per_eV_and_atom_of_the_conductor": 0.376, "the_bulk's_density_of_states": 0.32, "mean_of_the_two_faces'_work_functions_eV": 6.18, "adsorption_energy_eV_per_atom": -2.56}, "PBEsol": {"lengths_scaled_by": 0.9999, "ballistic_conductance_along": {"[10-1]": {"in_quanta_of_2e2_over_h_per_nm_of_width": 29.5, "per_area_of_the_cross_section_per_fOhm_m2": 0.746, "the_bulk's_per_fOhm_m2": 0.804, "over_the_bulk's": 0.928, "over_the_bare_film's": 0.986, "quanta_with_the_chemical_potential_shifted_by_eV": {"-0.2": 32.5, "-0.1": 31.1, "+0.1": 27.9, "+0.2": 26.1}, "conductivity_over_the_bulk's_if_all_states_had_one_lifetime": 0.723}, "[1-21]": {"in_quanta_of_2e2_over_h_per_nm_of_width": 28.1, "per_area_of_the_cross_section_per_fOhm_m2": 0.71, "the_bulk's_per_fOhm_m2": 0.819, "over_the_bulk's": 0.867, "over_the_bare_film's": 0.931, "quanta_with_the_chemical_potential_shifted_by_eV": {"-0.2": 30.5, "-0.1": 29.2, "+0.1": 26.1, "+0.2": 24.5}, "conductivity_over_the_bulk's_if_all_states_had_one_lifetime": 0.669}}, "density_of_states_at_the_chemical_potential_per_eV_and_atom_of_the_conductor": 0.396, "the_bulk's_density_of_states": 0.337, "mean_of_the_two_faces'_work_functions_eV": 6.03, "adsorption_energy_eV_per_atom": -2.54}, "RPBE": {"lengths_scaled_by": 1.0134, "ballistic_conductance_along": {"[10-1]": {"in_quanta_of_2e2_over_h_per_nm_of_width": 29.0, "per_area_of_the_cross_section_per_fOhm_m2": 0.724, "the_bulk's_per_fOhm_m2": 0.783, "over_the_bulk's": 0.924, "over_the_bare_film's": 0.987, "quanta_with_the_chemical_potential_shifted_by_eV": {"-0.2": 32.3, "-0.1": 30.9, "+0.1": 27.6, "+0.2": 25.7}, "conductivity_over_the_bulk's_if_all_states_had_one_lifetime": 0.726}, "[1-21]": {"in_quanta_of_2e2_over_h_per_nm_of_width": 27.6, "per_area_of_the_cross_section_per_fOhm_m2": 0.687, "the_bulk's_per_fOhm_m2": 0.798, "over_the_bulk's": 0.862, "over_the_bare_film's": 0.93, "quanta_with_the_chemical_potential_shifted_by_eV": {"-0.2": 30.4, "-0.1": 28.9, "+0.1": 25.8, "+0.2": 24.1}, "conductivity_over_the_bulk's_if_all_states_had_one_lifetime": 0.671}}, "density_of_states_at_the_chemical_potential_per_eV_and_atom_of_the_conductor": 0.412, "the_bulk's_density_of_states": 0.354, "mean_of_the_two_faces'_work_functions_eV": 5.91, "adsorption_energy_eV_per_atom": -2.21}}, "agreement_on_the_conductance_per_area": {"[10-1]": {"range_across_methods_as_percent_of_their_mean": 3, "it_is": "below the bulk's in every method"}, "[1-21]": {"range_across_methods_as_percent_of_their_mean": 3, "it_is": "below the bulk's in every method"}}, "inside_the_film": {"about": "In r²SCAN. The shares of the conductance along [10-1] weigh each state by its projections on the atoms' spheres, which favour d orbitals.", "layers": 30, "spacings_of_the_top_layers_in_the_bulk_and_here_A": [[0.767, 0.757], [0.767, 0.829], [1.534, 1.463]], "the_cover": {"atoms_per_nm2": 8.2, "height_over_the_conductor's_highest_atom_A": 1.01, "bonds_within_1.25_times_its_shortest_A": {"Si": [1.6]}, "percent_of_the_conductance": 1.8}, "percent_of_the_conductance_by_layer_from_the_top": [["Si", 1.3], ["Co", 9.2], ["Si", 1.3], ["Si", 0.9], ["Co", 7.5], ["Si", 1.0], ["Si", 1.0], ["Co", 7.3], ["Si", 0.9], ["Si", 1.0], ["Co", 7.2], ["Si", 1.0], ["Si", 0.9], ["Co", 7.2], ["Si", 1.0], ["Si", 1.0], ["Co", 6.9], ["Si", 0.9], ["Si", 0.9], ["Co", 7.0], ["Si", 1.0], ["Si", 0.9], ["Co", 7.5], ["Si", 1.0], ["Si", 1.1], ["Co", 7.6], ["Si", 1.0], ["Si", 1.3], ["Co", 9.6], ["Si", 1.8]], "surface_states": {"about": "States with over three quarters of their weight within 5 Å of the outermost atoms. We haven't tested which of them are topological.", "percent_of_the_conductance": 6, "percent_of_the_atoms_that_lie_there": 39}}, "structure_in_r²SCAN": {"repeat_A": [[3.757, 0.0, 0.0], [1.8785, 3.2536, 0.0]], "currents'_directions": {"[10-1]": [1.0, 0.0, 0.0], "[1-21]": [0.0, -1.0, 0.0]}, "atoms_A": [["Si", 3.76, 2.173, 7.609], ["Co", 1.882, 1.089, 8.263], ["Si", 0.003, 0.004, 9.032], ["Si", 1.882, 1.089, 10.55], ["Co", 0.003, 0.005, 11.334], ["Si", 3.76, 2.174, 12.09], ["Si", 0.003, 0.008, 13.638], ["Co", 3.76, 2.177, 14.392], ["Si", 1.882, 1.093, 15.153], ["Si", 3.76, 2.179, 16.694], ["Co", 1.882, 1.095, 17.454], ["Si", 0.003, 0.011, 18.226], ["Si", 1.882, 1.096, 19.755], ["Co", 0.003, 0.012, 20.526], ["Si", 3.76, 2.182, 21.284], ["Si", 0.003, 0.017, 22.826], ["Co", 3.76, 2.187, 23.586], ["Si", 1.882, 1.103, 24.352], ["Si", 3.76, 2.193, 25.887], ["Co", 1.882, 1.11, 26.653], ["Si", 0.003, 0.026, 27.422], ["Si", 1.882, 1.115, 28.954], ["Co", 0.003, 0.032, 29.721], ["Si", 3.76, 2.203, 30.479], ["Si", 0.003, 0.038, 32.025], ["Co", 3.76, 2.209, 32.78], ["Si", 1.882, 1.134, 33.594], ["Si", 3.76, 2.276, 35.057], ["Co", 1.882, 1.108, 35.886], ["Si", 0.003, 0.061, 36.643], ["O", 1.882, 2.071, 37.649]]}, "run_times": ["r²SCAN relaxation of a bulk crystal, in VASP, 2 runs (3 atoms): 20 to 49 s each on 16 vCPUs (AMD EPYC).", "r²SCAN bands of a bulk crystal, in VASP (3 atoms): 301 s on 32 vCPUs (AMD EPYC).", "PBEsol relaxation of a bulk crystal, in VASP, 2 runs (3 atoms): 12 to 26 s each on 16 vCPUs (AMD EPYC).", "PBEsol bands of a bulk crystal, in VASP (3 atoms): 138 s on 32 vCPUs (AMD EPYC).", "RPBE relaxation of a bulk crystal, in VASP, 2 runs (3 atoms): 9 to 20 s each on 16 vCPUs (AMD EPYC).", "RPBE bands of a bulk crystal, in VASP (3 atoms): 169 s on 32 vCPUs (AMD EPYC).", "PBEsol relaxation of a film, in VASP, 9 runs (30 to 31 atoms): 224 to 4,159 s each on 32 vCPUs (AMD EPYC, Intel Xeon).", "r²SCAN relaxation of a film, in VASP, 2 runs (30 to 31 atoms): 888 to 2,497 s each on 32 vCPUs (AMD EPYC).", "r²SCAN single point of a film, in VASP, 5 runs (30 to 31 atoms): 456 to 4,715 s each on 32 vCPUs (AMD EPYC).", "r²SCAN bands of a film, in VASP, 2 runs (30 to 31 atoms): 2,221 to 2,922 s each on 32 vCPUs (AMD EPYC).", "r²SCAN single point of a bulk crystal, in VASP (3 atoms): 129 s on 16 vCPUs (AMD EPYC).", "PBEsol bands of a film, in VASP, 2 runs (30 to 31 atoms): 618 to 1,667 s each on 32 vCPUs (AMD EPYC).", "PBEsol single point of a bulk crystal, in VASP (3 atoms): 29 s on 16 vCPUs (AMD EPYC).", "RPBE bands of a film, in VASP, 2 runs (30 to 31 atoms): 729 to 2,006 s each on 32 vCPUs (AMD EPYC).", "RPBE single point of a bulk crystal, in VASP (3 atoms): 45 s on 16 vCPUs (AMD EPYC).", "PBEsol relaxation of a film, in VASP, which ended unfinished, 3 runs (31 atoms): 3,301 to 5,168 s each on 32 vCPUs (AMD EPYC, Intel Xeon).", "r²SCAN relaxation of a molecule, in VASP, 2 runs (2 atoms): 24 to 63 s each on 16 vCPUs (AMD EPYC).", "r²SCAN single point of a molecule, in VASP (2 atoms): 34 s on 16 vCPUs (AMD EPYC).", "PBEsol single point of a film, in VASP (30 atoms): 313 s on 32 vCPUs (Intel Xeon).", "PBEsol relaxation of a molecule, in VASP, 2 runs (2 atoms): 14 to 30 s each on 16 vCPUs (AMD EPYC).", "PBEsol single point of a molecule, in VASP (2 atoms): 14 s on 16 vCPUs (AMD EPYC).", "RPBE single point of a film, in VASP (30 atoms): 481 s on 32 vCPUs (Intel Xeon).", "RPBE relaxation of a molecule, in VASP, 2 runs (2 atoms): 17 to 28 s each on 16 vCPUs (AMD EPYC).", "RPBE single point of a molecule, in VASP (2 atoms): 13 s on 16 vCPUs (AMD EPYC)."]}